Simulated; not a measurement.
{"series": "the step X–H + HF → X–F + H₂ (X is the site's own atom), at the dangling bonds in a stack of SiO₂ on strained Si₀.₇₅Ge₀.₂₅(001)", "what_changes": "the site", "about": "These values are gathered from the members' own records, and the series may have further members that aren't given here. A pair of members is compared in the methods that have both. The methods disagree on it if two put it in opposite orders, each by more than any stated margin, and it's otherwise too close to tell if one is within that margin. Signs are counted likewise. A percentage is null where the mean size is within the margin. Agreement between methods doesn't show that they're right.", "quantities": [{"quantity": "the barrier from the start, in eV", "methods_and_checks": ["Plane-wave PAW DFT, with waves that fade out about a cutoff of 510 eV and end at 561, the one k-point (¼, ¼, ¼) and 0.01 eV of Gaussian smearing. A learned potential proposed each route, and r²SCAN and HSE06 each relaxed its ends and its elastic band, unless a member's note says otherwise. The other hybrids are single points on HSE06's path, and the other functionals on r²SCAN's. Each member has its own lowest route, so the partner atoms can differ, as well as what the series changes. A route has a start and an end. Each is this route's own local minimum, with the reactants or the products side by side, and their lowest form can lie well under it. A site alone was relaxed once from the clean stack's structure, with no search for lower forms. Against 10 measured activation energies of H₂'s reaction with dangling bonds and of the H's loss, with zero-point terms, HSE06 was 0.35 eV off on average (16% of their size). That missed our marks, but beat predicting no change between like cases. The others' mean misses were: HISS 0.36 eV (17%), r²SCAN 0.39 eV (18%). At the Si and Ge of a channel, its barriers counted from H₂ in the gas were on average 0.33 eV too low (21%), and its energies to free an H atom 0.48 eV too high (18%). Some of the measured barriers count from H₂ dissolved in the oxide, which could move that first error by 0.1 eV (6%) either way. Those are all in Si, SiGe, SiC or SiO₂, and no other material's, passivant's or step's energy was checked. On SiO₂ on strained Si₀.₇₅Ge₀.₂₅(001): The disorder of so small a cell leaves a built-in field of about 0.5 V/nm in the film, in HSE06, which shifts its levels with depth. The alloy's order has two planes of pure Si and two of half Ge in turn, which a trend with depth will follow. The three planes beside interface 2 have no Ge."], "members": [{"member": "a dangling bond on Si, backed by three O, at H113, 3.6 Å into the amorphous SiO₂ from interface 2, strained Si₀.₇₅Ge₀.₂₅(001) under SiO₂", "note": "In r²SCAN another route's end, with the products placed otherwise, lies 0.08 eV under this one's, so the barrier from there is that much higher.", "HSE06": 1.74, "HISS": 1.88, "r²SCAN": 1.62, "r²SCAN+rVV10": 1.61, "RPBE": 1.55}, {"member": "a dangling bond on Si, backed by three Si, at H110, 0.8 Å into the Si₀.₇₅Ge₀.₂₅ from interface 2, strained Si₀.₇₅Ge₀.₂₅(001) under SiO₂", "HSE06": 1.51, "HISS": 1.66, "r²SCAN": 1.42, "r²SCAN+rVV10": 1.42, "RPBE": 1.3}, {"member": "a dangling bond on Si, backed by two Si and one Ge (a centre of the Pb family), at H106, 0.9 Å into the Si₀.₇₅Ge₀.₂₅ from interface 1, strained Si₀.₇₅Ge₀.₂₅(001) under SiO₂", "note": "In r²SCAN another route's end, with the products placed otherwise, lies 0.11 eV under this one's, so the barrier from there is that much higher.", "HSE06": 1.61, "HISS": 1.76, "r²SCAN": 1.52, "r²SCAN+rVV10": 1.52, "RPBE": 1.4}, {"member": "a dangling bond on Si, backed by two Si and one Ge (a model of the Pb1 centre), at H109, 1.0 Å into the Si₀.₇₅Ge₀.₂₅ from interface 1, strained Si₀.₇₅Ge₀.₂₅(001) under SiO₂", "note": "In r²SCAN another route's start, with the reactants placed otherwise, lies 0.15 eV under this one's, so the barrier from there is that much higher. In r²SCAN another route's end, with the products placed otherwise, lies 0.62 eV under this one's, so the barrier from there is that much higher.", "HSE06": 1.63, "HISS": 1.76, "r²SCAN": 1.51, "r²SCAN+rVV10": 1.51, "RPBE": 1.4}, {"member": "a dangling bond on Si, backed by two Si and one O, at H111, 0.7 Å into the Si₀.₇₅Ge₀.₂₅ from interface 2, strained Si₀.₇₅Ge₀.₂₅(001) under SiO₂", "note": "In HSE06 and r²SCAN the program warned that an end may lie above its minimum, which would make the barrier from it too low. In r²SCAN another route's end, with the products placed otherwise, lies 0.62 eV under this one's, so the barrier from there is that much higher.", "HSE06": 1.34, "HISS": 1.45, "r²SCAN": 1.23, "r²SCAN+rVV10": 1.23, "RPBE": 1.2}], "agreement": {"margin": 0.05, "all methods": {"on_each_member's_sign": {"agree": 5, "disagree": 0}, "on_each_pair's_order": {"agree": 9, "disagree": 0, "too_close_to_tell": 1}}, "HISS against HSE06": {"on_each_member's_sign": {"agree": 5, "disagree": 0}, "on_each_pair's_order": {"agree": 9, "disagree": 0, "too_close_to_tell": 1}, "mean_difference": 0.136, "mean_absolute_difference_as_percent_of_the_mean_size": 8.7, "mean_absolute_difference_in_changes_between_members_as_percent_of_their_mean_size": 10.9}, "r²SCAN against HSE06": {"on_each_member's_sign": {"agree": 5, "disagree": 0}, "on_each_pair's_order": {"agree": 9, "disagree": 0, "too_close_to_tell": 1}, "mean_difference": -0.106, "mean_absolute_difference_as_percent_of_the_mean_size": 6.8, "mean_absolute_difference_in_changes_between_members_as_percent_of_their_mean_size": 9.8}, "r²SCAN+rVV10 against HSE06": {"on_each_member's_sign": {"agree": 5, "disagree": 0}, "on_each_pair's_order": {"agree": 9, "disagree": 0, "too_close_to_tell": 1}, "mean_difference": -0.108, "mean_absolute_difference_as_percent_of_the_mean_size": 6.9, "mean_absolute_difference_in_changes_between_members_as_percent_of_their_mean_size": 12.0}, "RPBE against HSE06": {"on_each_member's_sign": {"agree": 5, "disagree": 0}, "on_each_pair's_order": {"agree": 9, "disagree": 0, "too_close_to_tell": 1}, "mean_difference": -0.196, "mean_absolute_difference_as_percent_of_the_mean_size": 12.5, "mean_absolute_difference_in_changes_between_members_as_percent_of_their_mean_size": 21.7}}}, {"quantity": "the reverse barrier, in eV", "methods_and_checks": ["Plane-wave PAW DFT, with waves that fade out about a cutoff of 510 eV and end at 561, the one k-point (¼, ¼, ¼) and 0.01 eV of Gaussian smearing. A learned potential proposed each route, and r²SCAN and HSE06 each relaxed its ends and its elastic band, unless a member's note says otherwise. The other hybrids are single points on HSE06's path, and the other functionals on r²SCAN's. Each member has its own lowest route, so the partner atoms can differ, as well as what the series changes. A route has a start and an end. Each is this route's own local minimum, with the reactants or the products side by side, and their lowest form can lie well under it. A site alone was relaxed once from the clean stack's structure, with no search for lower forms. Against 10 measured activation energies of H₂'s reaction with dangling bonds and of the H's loss, with zero-point terms, HSE06 was 0.35 eV off on average (16% of their size). That missed our marks, but beat predicting no change between like cases. The others' mean misses were: HISS 0.36 eV (17%), r²SCAN 0.39 eV (18%). At the Si and Ge of a channel, its barriers counted from H₂ in the gas were on average 0.33 eV too low (21%), and its energies to free an H atom 0.48 eV too high (18%). Some of the measured barriers count from H₂ dissolved in the oxide, which could move that first error by 0.1 eV (6%) either way. Those are all in Si, SiGe, SiC or SiO₂, and no other material's, passivant's or step's energy was checked. On SiO₂ on strained Si₀.₇₅Ge₀.₂₅(001): The disorder of so small a cell leaves a built-in field of about 0.5 V/nm in the film, in HSE06, which shifts its levels with depth. The alloy's order has two planes of pure Si and two of half Ge in turn, which a trend with depth will follow. The three planes beside interface 2 have no Ge."], "members": [{"member": "a dangling bond on Si, backed by three O, at H113, 3.6 Å into the amorphous SiO₂ from interface 2, strained Si₀.₇₅Ge₀.₂₅(001) under SiO₂", "note": "In r²SCAN another route's end, with the products placed otherwise, lies 0.08 eV under this one's, so the barrier from there is that much higher.", "HSE06": 2.58, "HISS": 2.77, "r²SCAN": 2.57, "r²SCAN+rVV10": 2.56, "RPBE": 2.41}, {"member": "a dangling bond on Si, backed by three Si, at H110, 0.8 Å into the Si₀.₇₅Ge₀.₂₅ from interface 2, strained Si₀.₇₅Ge₀.₂₅(001) under SiO₂", "HSE06": 1.78, "HISS": 1.95, "r²SCAN": 1.77, "r²SCAN+rVV10": 1.77, "RPBE": 1.6}, {"member": "a dangling bond on Si, backed by two Si and one Ge (a centre of the Pb family), at H106, 0.9 Å into the Si₀.₇₅Ge₀.₂₅ from interface 1, strained Si₀.₇₅Ge₀.₂₅(001) under SiO₂", "note": "In r²SCAN another route's end, with the products placed otherwise, lies 0.11 eV under this one's, so the barrier from there is that much higher.", "HSE06": 1.95, "HISS": 2.12, "r²SCAN": 1.98, "r²SCAN+rVV10": 1.98, "RPBE": 1.8}, {"member": "a dangling bond on Si, backed by two Si and one Ge (a model of the Pb1 centre), at H109, 1.0 Å into the Si₀.₇₅Ge₀.₂₅ from interface 1, strained Si₀.₇₅Ge₀.₂₅(001) under SiO₂", "note": "In r²SCAN another route's start, with the reactants placed otherwise, lies 0.15 eV under this one's, so the barrier from there is that much higher. In r²SCAN another route's end, with the products placed otherwise, lies 0.62 eV under this one's, so the barrier from there is that much higher.", "HSE06": 1.51, "HISS": 1.7, "r²SCAN": 1.5, "r²SCAN+rVV10": 1.49, "RPBE": 1.22}, {"member": "a dangling bond on Si, backed by two Si and one O, at H111, 0.7 Å into the Si₀.₇₅Ge₀.₂₅ from interface 2, strained Si₀.₇₅Ge₀.₂₅(001) under SiO₂", "note": "In HSE06 and r²SCAN the program warned that an end may lie above its minimum, which would make the barrier from it too low. In r²SCAN another route's end, with the products placed otherwise, lies 0.62 eV under this one's, so the barrier from there is that much higher.", "HSE06": 1.5, "HISS": 1.67, "r²SCAN": 1.48, "r²SCAN+rVV10": 1.47, "RPBE": 1.29}], "agreement": {"margin": 0.05, "all methods": {"on_each_member's_sign": {"agree": 5, "disagree": 0}, "on_each_pair's_order": {"agree": 9, "disagree": 0, "too_close_to_tell": 1}}, "HISS against HSE06": {"on_each_member's_sign": {"agree": 5, "disagree": 0}, "on_each_pair's_order": {"agree": 9, "disagree": 0, "too_close_to_tell": 1}, "mean_difference": 0.178, "mean_absolute_difference_as_percent_of_the_mean_size": 9.5, "mean_absolute_difference_in_changes_between_members_as_percent_of_their_mean_size": 2.3}, "r²SCAN against HSE06": {"on_each_member's_sign": {"agree": 5, "disagree": 0}, "on_each_pair's_order": {"agree": 9, "disagree": 0, "too_close_to_tell": 1}, "mean_difference": -0.004, "mean_absolute_difference_as_percent_of_the_mean_size": 0.9, "mean_absolute_difference_in_changes_between_members_as_percent_of_their_mean_size": 3.8}, "r²SCAN+rVV10 against HSE06": {"on_each_member's_sign": {"agree": 5, "disagree": 0}, "on_each_pair's_order": {"agree": 9, "disagree": 0, "too_close_to_tell": 1}, "mean_difference": -0.01, "mean_absolute_difference_as_percent_of_the_mean_size": 1.2, "mean_absolute_difference_in_changes_between_members_as_percent_of_their_mean_size": 5.0}, "RPBE against HSE06": {"on_each_member's_sign": {"agree": 5, "disagree": 0}, "on_each_pair's_order": {"agree": 9, "disagree": 0, "too_close_to_tell": 1}, "mean_difference": -0.2, "mean_absolute_difference_as_percent_of_the_mean_size": 10.7, "mean_absolute_difference_in_changes_between_members_as_percent_of_their_mean_size": 12.3}}}, {"quantity": "the reaction energy, in eV", "methods_and_checks": ["Plane-wave PAW DFT, with waves that fade out about a cutoff of 510 eV and end at 561, the one k-point (¼, ¼, ¼) and 0.01 eV of Gaussian smearing. A learned potential proposed each route, and r²SCAN and HSE06 each relaxed its ends and its elastic band, unless a member's note says otherwise. The other hybrids are single points on HSE06's path, and the other functionals on r²SCAN's. Each member has its own lowest route, so the partner atoms can differ, as well as what the series changes. A route has a start and an end. Each is this route's own local minimum, with the reactants or the products side by side, and their lowest form can lie well under it. A site alone was relaxed once from the clean stack's structure, with no search for lower forms. Against 10 measured activation energies of H₂'s reaction with dangling bonds and of the H's loss, with zero-point terms, HSE06 was 0.35 eV off on average (16% of their size). That missed our marks, but beat predicting no change between like cases. The others' mean misses were: HISS 0.36 eV (17%), r²SCAN 0.39 eV (18%). At the Si and Ge of a channel, its barriers counted from H₂ in the gas were on average 0.33 eV too low (21%), and its energies to free an H atom 0.48 eV too high (18%). Some of the measured barriers count from H₂ dissolved in the oxide, which could move that first error by 0.1 eV (6%) either way. Those are all in Si, SiGe, SiC or SiO₂, and no other material's, passivant's or step's energy was checked. On SiO₂ on strained Si₀.₇₅Ge₀.₂₅(001): The disorder of so small a cell leaves a built-in field of about 0.5 V/nm in the film, in HSE06, which shifts its levels with depth. The alloy's order has two planes of pure Si and two of half Ge in turn, which a trend with depth will follow. The three planes beside interface 2 have no Ge."], "members": [{"member": "a dangling bond on Si, backed by three O, at H113, 3.6 Å into the amorphous SiO₂ from interface 2, strained Si₀.₇₅Ge₀.₂₅(001) under SiO₂", "note": "In r²SCAN another route's end, with the products placed otherwise, lies 0.08 eV under this one's, so the barrier from there is that much higher.", "HSE06": -0.85, "HISS": -0.9, "r²SCAN": -0.96, "r²SCAN+rVV10": -0.96, "RPBE": -0.86}, {"member": "a dangling bond on Si, backed by three Si, at H110, 0.8 Å into the Si₀.₇₅Ge₀.₂₅ from interface 2, strained Si₀.₇₅Ge₀.₂₅(001) under SiO₂", "HSE06": -0.27, "HISS": -0.29, "r²SCAN": -0.35, "r²SCAN+rVV10": -0.35, "RPBE": -0.3}, {"member": "a dangling bond on Si, backed by two Si and one Ge (a centre of the Pb family), at H106, 0.9 Å into the Si₀.₇₅Ge₀.₂₅ from interface 1, strained Si₀.₇₅Ge₀.₂₅(001) under SiO₂", "note": "In r²SCAN another route's end, with the products placed otherwise, lies 0.11 eV under this one's, so the barrier from there is that much higher.", "HSE06": -0.34, "HISS": -0.37, "r²SCAN": -0.46, "r²SCAN+rVV10": -0.46, "RPBE": -0.4}, {"member": "a dangling bond on Si, backed by two Si and one Ge (a model of the Pb1 centre), at H109, 1.0 Å into the Si₀.₇₅Ge₀.₂₅ from interface 1, strained Si₀.₇₅Ge₀.₂₅(001) under SiO₂", "note": "In r²SCAN another route's start, with the reactants placed otherwise, lies 0.15 eV under this one's, so the barrier from there is that much higher. In r²SCAN another route's end, with the products placed otherwise, lies 0.62 eV under this one's, so the barrier from there is that much higher.", "HSE06": 0.11, "HISS": 0.06, "r²SCAN": 0.02, "r²SCAN+rVV10": 0.02, "RPBE": 0.18}, {"member": "a dangling bond on Si, backed by two Si and one O, at H111, 0.7 Å into the Si₀.₇₅Ge₀.₂₅ from interface 2, strained Si₀.₇₅Ge₀.₂₅(001) under SiO₂", "note": "In HSE06 and r²SCAN the program warned that an end may lie above its minimum, which would make the barrier from it too low. In r²SCAN another route's end, with the products placed otherwise, lies 0.62 eV under this one's, so the barrier from there is that much higher.", "HSE06": -0.16, "HISS": -0.22, "r²SCAN": -0.25, "r²SCAN+rVV10": -0.24, "RPBE": -0.08}], "agreement": {"margin": 0.05, "all methods": {"on_each_member's_sign": {"agree": 4, "disagree": 0, "too_close_to_tell": 1}, "on_each_pair's_order": {"agree": 10, "disagree": 0}}, "HISS against HSE06": {"on_each_member's_sign": {"agree": 5, "disagree": 0}, "on_each_pair's_order": {"agree": 10, "disagree": 0}, "mean_difference": -0.042, "mean_absolute_difference_as_percent_of_the_mean_size": 12.1, "mean_absolute_difference_in_changes_between_members_as_percent_of_their_mean_size": 4.8}, "r²SCAN against HSE06": {"on_each_member's_sign": {"agree": 4, "disagree": 0, "too_close_to_tell": 1}, "on_each_pair's_order": {"agree": 10, "disagree": 0}, "mean_difference": -0.098, "mean_absolute_difference_as_percent_of_the_mean_size": 28.3, "mean_absolute_difference_in_changes_between_members_as_percent_of_their_mean_size": 4.8}, "r²SCAN+rVV10 against HSE06": {"on_each_member's_sign": {"agree": 4, "disagree": 0, "too_close_to_tell": 1}, "on_each_pair's_order": {"agree": 10, "disagree": 0}, "mean_difference": -0.096, "mean_absolute_difference_as_percent_of_the_mean_size": 27.7, "mean_absolute_difference_in_changes_between_members_as_percent_of_their_mean_size": 5.2}, "RPBE against HSE06": {"on_each_member's_sign": {"agree": 5, "disagree": 0}, "on_each_pair's_order": {"agree": 10, "disagree": 0}, "mean_difference": 0.01, "mean_absolute_difference_as_percent_of_the_mean_size": 14.5, "mean_absolute_difference_in_changes_between_members_as_percent_of_their_mean_size": 18.1}}}, {"quantity": "the top's height over the separated reactants, with the site neutral, any molecule in the gas and any carrier at the band edge of Si₀.₇₅Ge₀.₂₅, in eV", "methods_and_checks": ["Plane-wave PAW DFT, with waves that fade out about a cutoff of 510 eV and end at 561, the one k-point (¼, ¼, ¼) and 0.01 eV of Gaussian smearing. A learned potential proposed each route, and r²SCAN and HSE06 each relaxed its ends and its elastic band, unless a member's note says otherwise. The other hybrids are single points on HSE06's path, and the other functionals on r²SCAN's. Each member has its own lowest route, so the partner atoms can differ, as well as what the series changes. A route has a start and an end. Each is this route's own local minimum, with the reactants or the products side by side, and their lowest form can lie well under it. A site alone was relaxed once from the clean stack's structure, with no search for lower forms. Against 10 measured activation energies of H₂'s reaction with dangling bonds and of the H's loss, with zero-point terms, HSE06 was 0.35 eV off on average (16% of their size). That missed our marks, but beat predicting no change between like cases. The others' mean misses were: HISS 0.36 eV (17%), r²SCAN 0.39 eV (18%). At the Si and Ge of a channel, its barriers counted from H₂ in the gas were on average 0.33 eV too low (21%), and its energies to free an H atom 0.48 eV too high (18%). Some of the measured barriers count from H₂ dissolved in the oxide, which could move that first error by 0.1 eV (6%) either way. Those are all in Si, SiGe, SiC or SiO₂, and no other material's, passivant's or step's energy was checked. On SiO₂ on strained Si₀.₇₅Ge₀.₂₅(001): The disorder of so small a cell leaves a built-in field of about 0.5 V/nm in the film, in HSE06, which shifts its levels with depth. The alloy's order has two planes of pure Si and two of half Ge in turn, which a trend with depth will follow. The three planes beside interface 2 have no Ge."], "members": [{"member": "a dangling bond on Si, backed by three O, at H113, 3.6 Å into the amorphous SiO₂ from interface 2, strained Si₀.₇₅Ge₀.₂₅(001) under SiO₂", "note": "In r²SCAN another route's end, with the products placed otherwise, lies 0.08 eV under this one's, so the barrier from there is that much higher.", "HSE06": 1.42, "HISS": 1.51, "r²SCAN": 1.16, "r²SCAN+rVV10": 1.02, "RPBE": 1.52}, {"member": "a dangling bond on Si, backed by three Si, at H110, 0.8 Å into the Si₀.₇₅Ge₀.₂₅ from interface 2, strained Si₀.₇₅Ge₀.₂₅(001) under SiO₂", "HSE06": 1.66, "HISS": 1.76, "r²SCAN": 1.38, "r²SCAN+rVV10": 1.23, "RPBE": 1.8}, {"member": "a dangling bond on Si, backed by two Si and one Ge (a centre of the Pb family), at H106, 0.9 Å into the Si₀.₇₅Ge₀.₂₅ from interface 1, strained Si₀.₇₅Ge₀.₂₅(001) under SiO₂", "note": "In r²SCAN another route's end, with the products placed otherwise, lies 0.11 eV under this one's, so the barrier from there is that much higher.", "HSE06": 1.46, "HISS": 1.55, "r²SCAN": 1.18, "r²SCAN+rVV10": 1.03, "RPBE": 1.56}, {"member": "a dangling bond on Si, backed by two Si and one Ge (a model of the Pb1 centre), at H109, 1.0 Å into the Si₀.₇₅Ge₀.₂₅ from interface 1, strained Si₀.₇₅Ge₀.₂₅(001) under SiO₂", "note": "In r²SCAN another route's start, with the reactants placed otherwise, lies 0.15 eV under this one's, so the barrier from there is that much higher. In r²SCAN another route's end, with the products placed otherwise, lies 0.62 eV under this one's, so the barrier from there is that much higher.", "HSE06": 1.71, "HISS": 1.78, "r²SCAN": 1.4, "r²SCAN+rVV10": 1.25, "RPBE": 1.82}, {"member": "a dangling bond on Si, backed by two Si and one O, at H111, 0.7 Å into the Si₀.₇₅Ge₀.₂₅ from interface 2, strained Si₀.₇₅Ge₀.₂₅(001) under SiO₂", "note": "In HSE06 and r²SCAN the program warned that an end may lie above its minimum, which would make the barrier from it too low. In r²SCAN another route's end, with the products placed otherwise, lies 0.62 eV under this one's, so the barrier from there is that much higher.", "HSE06": 1.58, "HISS": 1.66, "r²SCAN": 1.23, "r²SCAN+rVV10": 1.06, "RPBE": 1.77}], "agreement": {"margin": 0.05, "all methods": {"on_each_member's_sign": {"agree": 5, "disagree": 0}, "on_each_pair's_order": {"agree": 4, "disagree": 0, "too_close_to_tell": 6}}, "HISS against HSE06": {"on_each_member's_sign": {"agree": 5, "disagree": 0}, "on_each_pair's_order": {"agree": 8, "disagree": 0, "too_close_to_tell": 2}, "mean_difference": 0.086, "mean_absolute_difference_as_percent_of_the_mean_size": 5.5, "mean_absolute_difference_in_changes_between_members_as_percent_of_their_mean_size": 9.0}, "r²SCAN against HSE06": {"on_each_member's_sign": {"agree": 5, "disagree": 0}, "on_each_pair's_order": {"agree": 7, "disagree": 0, "too_close_to_tell": 3}, "mean_difference": -0.296, "mean_absolute_difference_as_percent_of_the_mean_size": 18.9, "mean_absolute_difference_in_changes_between_members_as_percent_of_their_mean_size": 26.9}, "r²SCAN+rVV10 against HSE06": {"on_each_member's_sign": {"agree": 5, "disagree": 0}, "on_each_pair's_order": {"agree": 6, "disagree": 0, "too_close_to_tell": 4}, "mean_difference": -0.448, "mean_absolute_difference_as_percent_of_the_mean_size": 28.6, "mean_absolute_difference_in_changes_between_members_as_percent_of_their_mean_size": 34.6}, "RPBE against HSE06": {"on_each_member's_sign": {"agree": 5, "disagree": 0}, "on_each_pair's_order": {"agree": 6, "disagree": 0, "too_close_to_tell": 4}, "mean_difference": 0.128, "mean_absolute_difference_as_percent_of_the_mean_size": 8.2, "mean_absolute_difference_in_changes_between_members_as_percent_of_their_mean_size": 28.2}}}, {"quantity": "the reaction energy between the separated reactants and products, in eV", "methods_and_checks": ["Plane-wave PAW DFT, with waves that fade out about a cutoff of 510 eV and end at 561, the one k-point (¼, ¼, ¼) and 0.01 eV of Gaussian smearing. A learned potential proposed each route, and r²SCAN and HSE06 each relaxed its ends and its elastic band, unless a member's note says otherwise. The other hybrids are single points on HSE06's path, and the other functionals on r²SCAN's. Each member has its own lowest route, so the partner atoms can differ, as well as what the series changes. A route has a start and an end. Each is this route's own local minimum, with the reactants or the products side by side, and their lowest form can lie well under it. A site alone was relaxed once from the clean stack's structure, with no search for lower forms. Against 10 measured activation energies of H₂'s reaction with dangling bonds and of the H's loss, with zero-point terms, HSE06 was 0.35 eV off on average (16% of their size). That missed our marks, but beat predicting no change between like cases. The others' mean misses were: HISS 0.36 eV (17%), r²SCAN 0.39 eV (18%). At the Si and Ge of a channel, its barriers counted from H₂ in the gas were on average 0.33 eV too low (21%), and its energies to free an H atom 0.48 eV too high (18%). Some of the measured barriers count from H₂ dissolved in the oxide, which could move that first error by 0.1 eV (6%) either way. Those are all in Si, SiGe, SiC or SiO₂, and no other material's, passivant's or step's energy was checked. On SiO₂ on strained Si₀.₇₅Ge₀.₂₅(001): The disorder of so small a cell leaves a built-in field of about 0.5 V/nm in the film, in HSE06, which shifts its levels with depth. The alloy's order has two planes of pure Si and two of half Ge in turn, which a trend with depth will follow. The three planes beside interface 2 have no Ge."], "members": [{"member": "a dangling bond on Si, backed by three O, at H113, 3.6 Å into the amorphous SiO₂ from interface 2, strained Si₀.₇₅Ge₀.₂₅(001) under SiO₂", "note": "In r²SCAN another route's end, with the products placed otherwise, lies 0.08 eV under this one's, so the barrier from there is that much higher.", "HSE06": -1.29, "HISS": -1.36, "r²SCAN": -1.48, "r²SCAN+rVV10": -1.52, "RPBE": -1.2}, {"member": "a dangling bond on Si, backed by three Si, at H110, 0.8 Å into the Si₀.₇₅Ge₀.₂₅ from interface 2, strained Si₀.₇₅Ge₀.₂₅(001) under SiO₂", "HSE06": -0.72, "HISS": -0.76, "r²SCAN": -0.94, "r²SCAN+rVV10": -0.99, "RPBE": -0.68}, {"member": "a dangling bond on Si, backed by two Si and one Ge (a centre of the Pb family), at H106, 0.9 Å into the Si₀.₇₅Ge₀.₂₅ from interface 1, strained Si₀.₇₅Ge₀.₂₅(001) under SiO₂", "note": "In r²SCAN another route's end, with the products placed otherwise, lies 0.11 eV under this one's, so the barrier from there is that much higher.", "HSE06": -0.77, "HISS": -0.81, "r²SCAN": -0.98, "r²SCAN+rVV10": -1.03, "RPBE": -0.76}, {"member": "a dangling bond on Si, backed by two Si and one Ge (a model of the Pb1 centre), at H109, 1.0 Å into the Si₀.₇₅Ge₀.₂₅ from interface 1, strained Si₀.₇₅Ge₀.₂₅(001) under SiO₂", "note": "In r²SCAN another route's start, with the reactants placed otherwise, lies 0.15 eV under this one's, so the barrier from there is that much higher. In r²SCAN another route's end, with the products placed otherwise, lies 0.62 eV under this one's, so the barrier from there is that much higher.", "HSE06": -0.62, "HISS": -0.65, "r²SCAN": -0.85, "r²SCAN+rVV10": -0.9, "RPBE": -0.58}, {"member": "a dangling bond on Si, backed by two Si and one O, at H111, 0.7 Å into the Si₀.₇₅Ge₀.₂₅ from interface 2, strained Si₀.₇₅Ge₀.₂₅(001) under SiO₂", "note": "In HSE06 and r²SCAN the program warned that an end may lie above its minimum, which would make the barrier from it too low. In r²SCAN another route's end, with the products placed otherwise, lies 0.62 eV under this one's, so the barrier from there is that much higher.", "HSE06": -0.88, "HISS": -0.91, "r²SCAN": -1.13, "r²SCAN+rVV10": -1.2, "RPBE": -0.8}], "agreement": {"margin": 0.05, "all methods": {"on_each_member's_sign": {"agree": 5, "disagree": 0}, "on_each_pair's_order": {"agree": 8, "disagree": 0, "too_close_to_tell": 2}}, "HISS against HSE06": {"on_each_member's_sign": {"agree": 5, "disagree": 0}, "on_each_pair's_order": {"agree": 9, "disagree": 0, "too_close_to_tell": 1}, "mean_difference": -0.042, "mean_absolute_difference_as_percent_of_the_mean_size": 4.9, "mean_absolute_difference_in_changes_between_members_as_percent_of_their_mean_size": 6.0}, "r²SCAN against HSE06": {"on_each_member's_sign": {"agree": 5, "disagree": 0}, "on_each_pair's_order": {"agree": 9, "disagree": 0, "too_close_to_tell": 1}, "mean_difference": -0.22, "mean_absolute_difference_as_percent_of_the_mean_size": 25.7, "mean_absolute_difference_in_changes_between_members_as_percent_of_their_mean_size": 9.3}, "r²SCAN+rVV10 against HSE06": {"on_each_member's_sign": {"agree": 5, "disagree": 0}, "on_each_pair's_order": {"agree": 9, "disagree": 0, "too_close_to_tell": 1}, "mean_difference": -0.272, "mean_absolute_difference_as_percent_of_the_mean_size": 31.8, "mean_absolute_difference_in_changes_between_members_as_percent_of_their_mean_size": 13.3}, "RPBE against HSE06": {"on_each_member's_sign": {"agree": 5, "disagree": 0}, "on_each_pair's_order": {"agree": 8, "disagree": 0, "too_close_to_tell": 2}, "mean_difference": 0.052, "mean_absolute_difference_as_percent_of_the_mean_size": 6.1, "mean_absolute_difference_in_changes_between_members_as_percent_of_their_mean_size": 13.3}}}]}